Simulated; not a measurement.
{"formula": "KH2Cl3", "space_group": "C2/c", "property": "effective masses", "method": {"name": "r²SCAN without spin–orbit coupling or phonons, as the bare bands' conductivity masses, averaged over each edge's carriers at 300 K", "program": "The DFT code and BoltzTraP2 26.3.1", "known_error": "In our tests against HSE06 with spin–orbit coupling, r²SCAN's mean masses were 8% off for the electrons of 12 semiconductors and 13% off for the holes of nine, which were mostly too light."}, "notes": ["A carrier's mass is the harmonic mean over directions.", "The distance to the next band is the least at one k-point, among the states within 0.1 eV of the edge.", "The remaining notes are on the crystal's structure and ground state.", "The gap of a halide in r²SCAN is typically 25 to 35% too narrow, by our tests."], "structure": {"cell": {"a": 10.781, "b": 7.786, "c": 6.987, "beta": 113.14}, "sites": [["K", "4e", 0, 0.2338, 0.25], ["H", "8f", 0.1202, 0.3234, 0.7225], ["Cl", "4e", 0, 0.8337, 0.25], ["Cl", "8f", 0.1957, 0.4404, 0.6678]], "relaxed_in": "r²SCAN", "starting_structure": "a calculated one from the Alexandria database"}, "values": {"electron_mass_mₑ": 0.45, "electron_masses_by_direction_mₑ": {"at 10° from a": 0.42, "along b": 0.43, "at 10° from the normal to the ab plane": 0.51}, "electron_density_of_states_mass_mₑ": 0.44, "effective_density_of_conduction_states_at_300_K_per_cm3": 7.4e+18, "conduction_bottom_at": "Γ", "distance_to_the_next_conduction_band_eV": 1.19, "hole_mass_mₑ": 3.0, "hole_masses_by_direction_mₑ": {"along a": 1.5, "along b": 3.0, "normal to the ab plane": 43}, "hole_density_of_states_mass_mₑ": 7.0, "effective_density_of_valence_states_at_300_K_per_cm3": 4.6e+20, "valence_top_at": "Γ", "distance_to_the_next_valence_band_eV": 0.0}, "ground_state": {"method": "r²SCAN", "program": "dft", "energy_above_hull_meV_per_atom": 11, "magnetic_order": "none"}, "run_times": {"this_property": ["r²SCAN single point with band energies, 3 runs (12 atoms, 36 k-points): from 4 s (bands at 1 k-point) to 21 s (bands at 55 k-points) on 4 vCPUs, summing to 39 s.", "r²SCAN single point with band energies, 4 runs (12 atoms, 36 k-points): from 6 s (bands at 261 k-points) to 9 s (bands at 320 k-points) on 16 vCPUs (AMD EPYC), summing to 31 s.", "BoltzTraP2, band interpolation and Boltzmann transport (12 atoms, 7 bands, 607 irreducible k-points): 27 s on 4 vCPUs (Intel Xeon).", "Together these used 13 vCPU-minutes."]}}